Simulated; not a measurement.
{"formula": "BaAl2Te4", "space_group": "P4/nbm", "property": "point defect", "of": {"defect": "interstitial Al"}, "method": {"name": "HSE06 supercell at one k-point, with the atoms held where r²SCAN+rVV10 left them after a search in PBEsol, and corrected for its size", "program": "VASP 6.6.1, with our DFT code for the band gap and the permittivities, and pydefect 0.10.1 for the correction", "known_error": "This sort of defect wasn't checked systematically, but donors' levels deeper than 0.1 eV were 0.3 eV from measured ones on average, and anion vacancies' 0.5 eV."}, "notes": ["Charges from +3 to −1 were calculated, in a supercell of 56 atoms whose images lie 13.4 Å apart. There, at one mean-value k-point, away from Γ, VASP relaxed eight defect structures with PBEsol, and then, with r²SCAN+rVV10, the best at each charge that the defect held. A relaxation stops, often at its first step in the second functional, once it is predicted to gain under 4 meV more in the first or 8 meV in the second, and that gain is counted. One that runs out of steps may have up to 50 meV left. The size correction (after Kumagai and Oba) uses a static permittivity of 8.7 to 10.6 by axis.", "Each charge's spin was chosen at a k-point that splits degenerate levels, and in PBEsol unless another came close there, so a higher one may be the true one. Only its likeliest places were calculated, so a lower one may have been missed. Only the nearest neighbours are listed, so longer bonds may be left out.", "A shallow level's depth isn't the hybrid's own, since the model takes its mass and permittivity from the study in r²SCAN.", "The remaining notes are on the crystal's structure and ground state.", "The gap in r²SCAN+rVV10 is typically 20 to 30% too narrow, by our tests.", "With spin–orbit coupling a gap in r²SCAN+rVV10 is usually too narrow, so it needn't be nearer the real one than the gap without."], "caution": "Some of these results are doubtful; see the notes after them.", "structure": {"origin_choice": 2, "cell": {"a": 8.551, "c": 6.709}, "sites": [["Ba", "2a", 0.25, 0.25, 0], ["Al", "2c", 0.75, 0.25, 0], ["Al", "2d", 0.75, 0.25, 0.5], ["Te", "8m", 0.0821, 0.9179, 0.2513]], "relaxed_in": "r²SCAN+rVV10", "starting_structure": "a measured one from the Crystallography Open Database"}, "values": {"host_band_gap_eV": 2.25, "stable_charges": [2, 1, 0], "further_charges_may_be_stable": true, "transition_levels": [{"charges": "+2/+1", "above_valence_band_eV": 0.12, "below_conduction_band_eV": 2.13}, {"charges": "+1/0", "above_valence_band_eV": 2.2, "below_conduction_band_eV": 0.05, "kind": "shallow donor"}]}, "ground_state": {"method": "r²SCAN+rVV10", "program": "our DFT code", "energy_above_hull_meV_per_atom": 0, "magnetic_order": "none"}, "notes_on_the_results": {"notes": ["VASP then ran HSE06 on five of the defect's structures and on the perfect cell, with the atoms held. Those are the states that were stable in r²SCAN or might become so, and the hybrid hasn't tested any other charge. The valence-band top is the perfect cell's highest level, moved by r²SCAN's step from its k-point to the true top, and the gap of 2.3 eV is HSE06's by our DFT code. These values leave out spin–orbit coupling, which narrows the ground state's gap by 0.24 eV.", "As the Fermi level rises through the gap, the defect's charge goes from +2 to +1, then 0. (+2/+1) lies 0.12 eV above the valence-band top and 2.13 eV below the conduction-band bottom. (+1/0) is shallow: no deeper state of its electron was found, and a hydrogen-like model with a calculated band mass of 0.32 free-electron masses binds it by roughly 0.051 eV. No negative state was found to be stable in the gap (but no starting structure put a second electron into the first one's distortion).", "Counting from the valence-band top, the study from r²SCAN+rVV10's energies, in the same gap, has (+2/+1) at 0.22 eV; (+1/0) at 2.07 eV. That study's energy at a charge of 0 isn't plain r²SCAN's, whose self-interaction tends to spread a carrier. The trapped electron's energy is taken from its orbital, as calculated in the same structure without that carrier. Not all of that study's levels are settled.", "At a charge of +2, with one unpaired electron and 41% of the atoms' spin on one Al, it has 4 Te at 2.74 to 3.16 Å and 1 Al at 3.33 Å. At a charge of +1, it has 4 Te at 3.06 to 3.40 Å, 2 Ba at 3.62 Å and 1 Al at 3.72 Å.", "That near the valence-band top, and at so high a charge, (+2/+1) may not lie in the gap at all, given the error of the correction for the cell's size."]}, "run_times": {"this_property": ["Our DFT code, r²SCAN single point, 2 runs (14 atoms): 11 s (24 k-points) and 13 s (72 k-points) on 4 vCPUs (AMD EPYC).", "Our DFT code, r²SCAN single point with band energies (14 atoms, 24 k-points, bands at 34 k-points): 9 s on 16 vCPUs (AMD EPYC).", "Our DFT code, r²SCAN single point with band energies, 2 runs (14 atoms): 11 s (54 k-points, bands at 4 k-points) and 12 s (24 k-points, bands at 11 k-points) on 4 vCPUs (AMD EPYC).", "Our DFT code, HSE06 single point with band energies (14 atoms, 36 k-points, bands at 1 k-point): 1.8 min on 16 vCPUs (Intel Xeon).", "Our DFT code, r²SCAN DFPT Γ-point phonons, permittivity and Born charges with their ground state (14 atoms, 36 k-points, further k-points of its own for the field's response): 14 min on 4 vCPUs (AMD EPYC 7R32).", "pydefect, finite-size charge corrections, 17 runs: 2 to 4 s each on 4 vCPUs, summing to 41 s.", "Its runs, timed or not, include those on the perfect crystal, and the semilocal search for the defect's structures."]}}